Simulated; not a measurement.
{"formula": "Cu2MgSiSe4", "space_group": "Pmn2_1", "property": "vacancy", "of": {"defect": "Cu vacancy", "charge": 0}, "method": {"name": "r²SCAN supercell, relaxed in a fixed cell", "program": "dft", "known_error": "In 25 pure metals the vacancy's energy was 0.3 eV from the measured one on average and up to 1.1 eV off, and five vacancies other than O's in compounds with a gap were 0.2 to 1.1 eV too low; no alloy or metallic compound was checked, and of magnetic compounds only two oxides, whose O vacancies were 0.3 and 0.9 eV too high."}, "notes": ["It is in a supercell of 64 atoms that repeats every 12.3 Å.", "This functional tends to spread holes that may really be localised, with a distortion and a deep level, and no starting structure was made to localise a single one.", "Only the neutral defect was calculated, though in a crystal with a gap a charged one may cost less.", "The remaining notes are on the crystal's structure and ground state.", "r²SCAN puts Cu's and Ag's filled d levels too high, so such a compound's gap is typically 0.6 to 1.1 eV too narrow, and can close."], "caution": "Some of these results are doubtful; see the notes after them.", "structure": {"cell": {"a": 7.955, "b": 6.782, "c": 6.514}, "sites": [["Cu", "4b", 0.2474, 0.177, 0], ["Mg", "2a", 0, 0.3461, 0.4889], ["Si", "2a", 0, 0.6764, 0.9913], ["Se", "2a", 0, 0.3533, 0.8868], ["Se", "2a", 0, 0.6967, 0.344], ["Se", "4b", 0.2315, 0.8409, 0.8678]], "relaxed_in": "r²SCAN", "starting_structure": "a measured one from the Crystallography Open Database"}, "values": {"formation_energy_with_its_atom_put_in_its_element_eV": 0.18, "the_same_with_no_atom_moved_eV": 0.39, "element_as": "fcc Cu (space group Fm-3m)", "change_of_net_moment_muB": null}, "ground_state": {"method": "r²SCAN", "program": "dft", "energy_above_hull_meV_per_atom": 14, "magnetic_order": "none"}, "notes_on_the_results": {"notes": ["Relaxing moves the nearest atoms: 4 Se by 0.09 Å inwards on average.", "It has no moment in this cell, where both spins share an odd number of electrons equally, though a lone vacancy would have at least one unpaired. The crystal's gap in r²SCAN is 1.34 eV, and the vacancy leaves 1.0 holes in the valence band or near it. Electrons or holes crowd the band of so small a cell, and an estimate of that, 0.19 eV, has been taken off the energy. Even so, the vacancy's energy can lie 0.5 eV from a lone one's.", "A learned potential (PET-OMat) gave DFT its first guess, and found no other low minimum by pushing the atoms around this vacancy.", "The crystal lies above a mixture that has elemental Cu, so Cu's chemical potential in it may be above the element's, which would raise the energy by as much."]}, "run_times": {"this_property": ["The learned potential PET-OMat, relaxations of a supercell with a vacancy (63 atoms, 1 defect position): 52 s on 16 vCPUs (AMD EPYC).", "r²SCAN relaxation in a fixed cell (63 atoms, 4 k-points, 4 steps): 52 s on 16 vCPUs (Intel Xeon).", "r²SCAN relaxation in a fixed cell (64 atoms, 4 k-points, 5 steps): 70 s on 4 vCPUs (AMD EPYC 9R45).", "r²SCAN single point, 3 runs: from 8 s (16 atoms, 16 k-points) to 94 s (63 atoms, 4 k-points, spin-polarised) on 4 vCPUs (Intel Xeon 6975P-C), summing to 2.1 min.", "r²SCAN single point, 2 runs (63 atoms, 4 k-points): 31 s (spin-polarised) and 37 s on 16 vCPUs.", "r²SCAN single point (63 atoms, 16 k-points): 4 s on one H100 GPU.", "Together these used 59 vCPU-minutes and 4 s of an H100.", "Its runs, timed or not, include those on the perfect crystal, but not any shared ones behind its element's energy."]}}